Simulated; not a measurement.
{"about": "The threshold displacement energy is the least kinetic energy that one atom of a crystal has to be given for a defect to be left behind. It decides which ions and electrons damage the crystal in plasma etching, ion implantation and electron microscopy, and it depends strongly on the direction of the kick.", "case": "As, bonded to 4 Al, in AlAs (zinc blende structure), kicked in one direction (random direction 1, along [−0.2 −1 −0.57], 29° from pointing at a bonded neighbour)", "series": ["Displacing As, bonded to 4 Al, in AlAs (zinc blende structure), as the kick's direction (indexed in cubic axes) changes", "Displacing an atom X, bonded to 4 A, in crystals AX of the zinc blende structure, with the kick's direction fixed (random direction 1, along [−0.2 −1 −0.57], 29° from pointing at a bonded neighbour), as the crystal changes"], "method": "Born–Oppenheimer molecular dynamics in r²SCAN, in VASP (plane waves to 300 eV, the PAW files Al, As, one mean-value k-point, no spin, and Gaussian smearing of 0.1 eV), in a cell of 144 atoms at the lattice constants of r²SCAN. One atom of the relaxed crystal is given the kick, and our own velocity Verlet integrator moves the atoms on VASP's forces. Friction on the half of the atoms that lie farthest from the kick stands in for the rest of the crystal. A trajectory ends once every atom is back on a site of its own element, though not necessarily its first one, or once the damage has stopped changing. What is left is then relaxed, and counts as damage if an atom is still out of place and the cell lies over 0.5 eV above the perfect one. The kick is raised in strides of 20%, or more while no atom gets far, and the first stride that leaves damage is halved. Where an atom first went over 1.8 bonds and came back, at under two thirds of the threshold, the kicks 9.5% on either side are tried too.", "limits": "The nuclei are classical and start at rest, with no thermal or zero-point motion, which would blur the threshold. The electrons stay in their lowest state without spin, so excited states and doping play no part. The cell as a whole is neutral, though a vacancy and an interstitial in it can take opposite charges. Damage counts as lasting if it's still there at the end, however small the barrier to its healing, so much of it may not survive at room temperature. A stronger kick doesn't always leave more damage, and a narrow window of damage can be missed between the kicks that were tried, or below them.", "tests_of_the_method": "The cell's size, the friction and the rules for ending a trajectory were tested without DFT, on 180 thresholds in eight classical models of Si, diamond, SiC, GaN, CdTe, quartz and MgO, against longer runs in cells of about 4,000 atoms with no friction, and with the damage relaxed in both. Of the thresholds for any damage, 60% were the same and 86% within 20%, but 8% differed by over a factor of 1.5, and those for a vacancy and an interstitial did about as well. In the same models a search in steps of 9.5% found a lower window of damage in a tenth of the cases, a median 30% lower. The PAW files' errors at short range are from two free atoms' energy in r²SCAN, in VASP at 400 eV, less that with all electrons, in PySCF. Of 24 relaxed vacancy–interstitial pairs that were drawn at random (in Al2O3, AlN, GaAs, Ge, MgO, Si3N4, SiC, SiGe, SiO2), and run for 0.5 ps at about 250 K, 24 lasted. ", "lab_check": "In tetrahedral semiconductors this method passed its check against measurements. It sets r²SCAN's least threshold for a vacancy and an interstitial, over 10 to 16 directions, against one study's least threshold for each atom, as measured by irradiation with electrons: Si in Si, 10.4 against 12.9 eV (−19%, Loferski and Rappaport, Phys. Rev. 111, 432 (1958)); Ge in Ge, 9.52 against 14.5 eV (−34%, Loferski and Rappaport, Phys. Rev. 111, 432 (1958)); C in diamond, 31.1 against 35 eV (−11%, Phys. Rev. B 14, 3690 (1976)); C in SiC (3C), 18 against 21 eV (−14%, Limoge, C. R. Physique 9, 370 (2008)); As in GaAs, 10.4 against 10 eV (+4%, Barry et al., IEEE Trans. Nucl. Sci. 37, 1726 (1990)); P in InP, 10.4 against 8 eV (+30%, Massarani and Bourgoin, Phys. Rev. B 34, 2470 (1986)); Ga in GaN, 23.7 against 19 eV (+25%, IEEE Trans. Nucl. Sci. (2002)). The median error is 19%, against a pass mark of 25%. Of the 13 pairs whose measured values differ by a factor of 1.5 or more, 11 are in the right order, against a mark of 80%, and the error in their log ratios is 32% of those ratios' size, against a mark of 50%. Our rule for an empty site was changed after InP's first results had been seen. That is 7 of the 14 atoms that were planned, and the rest were left out for their cost and their little use in chips. Indium in InP wasn't among them, as its two measurements disagree (3 to 4 eV, and 6.7), but our 10.4 eV is at least 55% over both, and with 6.7 the pairs' order would just miss its mark. Our damage may be among any element and has to last only a picosecond or less, whereas a measurement is put down to one element, and sees only defects that last far longer.", "crystal_in_r²SCAN": {"name": "AlAs (zinc blende structure)", "axes_in_which_directions_are_indexed_Å": {"a": [5.676, 0.0, 0.0], "b": [0.0, 5.676, 0.0], "c": [0.0, 0.0, 5.676]}, "volume_per_atom_Å³": 22.86, "masses_Da": {"Al": 26.98, "As": 74.92}, "shortest_distance_between_the_supercell's_images_Å": 16.5, "the_struck_atom's_bonds_Å": {"Al": [2.46, 2.46, 2.46, 2.46]}, "the_struck_atom's_Bader_charge": -1.98, "mean_Bader_charges": {"Al": 1.98, "As": -1.98}}, "direction": {"name": "random direction 1, along [−0.2 −1 −0.57], 29° from pointing at a bonded neighbour", "unit_vector": [-0.171, -0.856, -0.489], "atoms_near_its_line": [{"element": "Al", "ahead_Å": 0.28, "aside_Å": 2.44}, {"element": "Al", "ahead_Å": 2.15, "aside_Å": 1.19}, {"element": "As", "ahead_Å": 3.82, "aside_Å": 1.25}, {"element": "Al", "ahead_Å": 4.09, "aside_Å": 2.32}]}, "threshold_displacement_energy_in_r²SCAN": {"for_any_lasting_damage": {"eV": 28.4, "between_eV": [27.1, 29.7]}, "for_a_vacancy_and_an_interstitial": {"eV": 28.4, "between_eV": [27.1, 29.7]}, "about": "Each is the middle of the two kicks that it lies between. The second needs an empty site: one that is left over when as many sites as possible are each given an atom of their own, within 0.8 of their shortest bond, or 0.65 for an atom of another element that has a nearer site. The second is usually sought up to three times the first, or 153 eV. The first also counts switched bonds and swapped atoms, if they cost over 0.5 eV. Either counts damage among any of the crystal's elements, and not only the struck one."}, "kicks_tried_in_r²SCAN": [{"kick_eV": 6.91, "outcome": "no damage: the crystal healed", "farthest_move_of_the_struck_atom_Å": 1.43, "most_kinetic_energy_of_another_atom_eV": 2.0, "fs": 153, "steps": 40, "drift_in_energy_as_percent_of_the_kick": 0.1}, {"kick_eV": 8.29, "outcome": "no damage: the crystal healed", "farthest_move_of_the_struck_atom_Å": 1.66, "most_kinetic_energy_of_another_atom_eV": 2.4, "fs": 192, "steps": 52, "drift_in_energy_as_percent_of_the_kick": 0.1}, {"kick_eV": 9.95, "outcome": "no damage: the crystal healed", "farthest_move_of_the_struck_atom_Å": 1.96, "most_kinetic_energy_of_another_atom_eV": 2.8, "fs": 246, "steps": 69, "drift_in_energy_as_percent_of_the_kick": 0.2}, {"kick_eV": 11.9, "outcome": "no damage: the crystal healed", "farthest_move_of_the_struck_atom_Å": 2.4, "most_kinetic_energy_of_another_atom_eV": 3.4, "fs": 291, "steps": 81, "drift_in_energy_as_percent_of_the_kick": 0.4}, {"kick_eV": 14.3, "outcome": "no damage: the crystal healed", "farthest_move_of_the_struck_atom_Å": 3.11, "most_kinetic_energy_of_another_atom_eV": 4.0, "fs": 539, "steps": 133, "drift_in_energy_as_percent_of_the_kick": 0.2}, {"kick_eV": 17.2, "outcome": "no damage: the crystal healed", "farthest_move_of_the_struck_atom_Å": 3.52, "most_kinetic_energy_of_another_atom_eV": 4.8, "fs": 825, "steps": 200, "drift_in_energy_as_percent_of_the_kick": 0.3}, {"kick_eV": 20.6, "outcome": "no damage: the crystal healed", "farthest_move_of_the_struck_atom_Å": 3.99, "most_kinetic_energy_of_another_atom_eV": 5.7, "fs": 674, "steps": 178, "drift_in_energy_as_percent_of_the_kick": -0.6}, {"kick_eV": 24.8, "outcome": "no damage: the crystal healed, after 2 As atoms had changed places", "farthest_move_of_the_struck_atom_Å": 5.08, "most_kinetic_energy_of_another_atom_eV": 6.7, "fs": 712, "steps": 184, "drift_in_energy_as_percent_of_the_kick": -0.9}, {"kick_eV": 27.1, "outcome": "no damage: the crystal healed", "farthest_move_of_the_struck_atom_Å": 5.31, "most_kinetic_energy_of_another_atom_eV": 7.2, "fs": 1497, "steps": 357, "drift_in_energy_as_percent_of_the_kick": -0.9}, {"kick_eV": 29.7, "outcome": "damage (empty sites: 1 Al and 1 As; atoms between sites or sharing one: 2 Al and 2 As)", "farthest_move_of_the_struck_atom_Å": 6.37, "most_kinetic_energy_of_another_atom_eV": 7.8, "stored_energy_eV": 11.26, "fs": 1006, "steps": 249, "drift_in_energy_as_percent_of_the_kick": -0.6}], "course_of_the_weakest_damaging_kick_in_r²SCAN": {"kick_eV": 29.7, "columns": ["fs", "the struck atom's distance from its site, Å", "its kinetic energy, eV", "the cell's potential energy, eV"], "rows": [[6.49, 0.56, 27.5, 2.13], [7.82, 0.67, 26.39, 3.13], [12.03, 1.0, 21.83, 6.42], [18.39, 1.44, 16.55, 6.77], [27.73, 2.01, 13.91, 7.99], [40.52, 2.69, 9.71, 11.75], [59.87, 3.4, 3.78, 15.55], [88.84, 4.03, 1.47, 19.44], [135.83, 4.56, 0.49, 23.29], [201.09, 5.25, 0.3, 21.94], [303.67, 5.16, 0.72, 19.85], [452.09, 4.82, 0.17, 18.01], [675.39, 6.03, 0.49, 16.32]], "highest_potential_energy": {"eV": 24.2, "as_percent_of_the_kick": 81, "fs": 155.3, "the_struck_atom's_distance_from_its_site_Å": 4.75}, "most_kinetic_energy_of_another_atom": {"element": "Al", "eV": 7.76, "fs": 23.2}, "closest_approaches_Å": {"Al–Al": 2.31, "Al–As": 1.77, "As–As": 1.92}, "error_of_the_PAW_files_for_two_free_atoms_that_close_as_percent_of_the_kick": {"Al–As": 0.0, "As–As": 0.0}}, "what_it_leaves_in_r²SCAN": {"kick_eV": 29.7, "the_struck_atom_ends": "sharing a site of As with an atom of As, 6.1 Å from its start", "empty_sites": [{"element": "Al", "from_the_struck_atom's_site_Å": 2.46}, {"element": "As", "from_the_struck_atom's_site_Å": 0.0}], "atoms_out_of_place": 4, "those_atoms": [{"atom": "the struck As (number 1)", "moved_Å": 6.07, "nearest_site": "As", "from_that_site_Å": 1.65, "from_the_nearest_empty_site_or_its_periodic_image_Å": 4.94, "shares_that_site_with_number": 101, "neighbours_Å": [["Al", 2.36], ["As", 2.42], ["Al", 2.59], ["Al", 2.64], ["As", 2.85]]}, {"atom": "another Al (number 0)", "moved_Å": 4.68, "nearest_site": "As", "from_that_site_Å": 2.29, "from_the_nearest_empty_site_or_its_periodic_image_Å": 4.68, "neighbours_Å": [["As", 2.36], ["As", 2.42], ["As", 2.51], ["As", 2.59]]}, {"atom": "another Al (number 94)", "moved_Å": 1.33, "nearest_site": "Al", "from_that_site_Å": 1.33, "from_the_nearest_empty_site_or_its_periodic_image_Å": 3.87, "neighbours_Å": [["As", 2.4], ["As", 2.5], ["As", 2.57], ["As", 2.59], ["Al", 2.95]]}, {"atom": "another As (number 101)", "moved_Å": 0.87, "nearest_site": "As", "from_that_site_Å": 0.87, "from_the_nearest_empty_site_or_its_periodic_image_Å": 5.04, "shares_that_site_with_number": 1, "neighbours_Å": [["Al", 2.41], ["As", 2.42], ["Al", 2.43], ["Al", 2.44]]}], "atoms_that_took_a_like_atom's_site": 0, "stored_energy_eV": 11.26, "stored_as_percent_of_the_kick": 38}, "energies_by_method": {"about": "Single points in VASP, without spin, on the r²SCAN structures from the kick of 29.7 eV, each less the perfect cell's energy in the same method. They show how far the methods agree on the energies behind the threshold, and aren't thresholds themselves.", "potential_energy_of_its_highest_frame": {"r²SCAN": {"eV": 24.2}, "PBEsol": {"eV": 20.59, "percent_over_r²SCAN": -15.0}, "RPBE": {"eV": 21.62, "percent_over_r²SCAN": -10.7}, "HSE06": {"eV": 24.33, "percent_over_r²SCAN": 0.5}, "with_other_settings": {"r²SCAN on four k-points": {"eV": 24.15, "percent_over_r²SCAN": -0.2}}, "the_methods_agree_on_its_sign": true}, "energy_stored_in_the_relaxed_damage": {"r²SCAN": {"eV": 11.26}, "PBEsol": {"eV": 9.51, "percent_over_r²SCAN": -15.5}, "RPBE": {"eV": 9.97, "percent_over_r²SCAN": -11.4}, "HSE06": {"eV": 11.13, "percent_over_r²SCAN": -1.2}, "with_other_settings": {"r²SCAN on four k-points": {"eV": 11.2, "percent_over_r²SCAN": -0.5}}, "the_methods_agree_on_its_sign": true}, "spin": "In r²SCAN, a start from parallel moments on the atoms around the damage finds no lower state with spin."}, "projectiles_from_r²SCAN's_threshold_for_any_damage": {"about": "The least energy with which each could hand a free atom of this element 28.4 eV, in one head-on collision. These aren't a real ion's thresholds: it loses energy on its way in and pushes on several atoms at once, but in a compound can hand on more by way of another element's atom.", "ions_eV": {"H": 542.0, "He": 147.0, "B": 64.4, "F": 44.0, "Ar": 31.3, "As": 28.4, "Xe": 30.7}, "electron_keV": 608.0}, "structures": {"about": "Lengths are in Å, positions are Cartesian, and atoms are counted from 0.", "primitive_cell": {"symbols": ["Al", "As"], "cell": [[0.0, 2.8381, 2.8381], [2.8381, 0.0, 2.8381], [2.8381, 2.8381, 0.0]], "positions": [[0.0, 0.0, 0.0], [1.4191, 1.4191, 1.4191]]}, "struck_atom_of_the_primitive_cell": 1, "supercell_in_primitive_vectors": [[-5, 2, 2], [-2, 5, -1], [2, 1, -5]], "struck_atom_of_the_supercell": {"number": 1, "starts_at": [15.61, -9.933, -1.419]}, "supercell_after_the_kick_of_29.7_eV": {"symbols": ["Al", "As", "Al", "As", "Al", "As", "Al", "As", "Al", "As", "Al", "As", "Al", "As", "Al", "As", "Al", "As", "Al", "As", "Al", "As", "Al", "As", "Al", "As", "Al", "As", "Al", "As", "Al", "As", "Al", "As", "Al", "As", "Al", "As", "Al", "As", "Al", "As", "Al", "As", "Al", "As", "Al", "As", "Al", "As", "Al", "As", "Al", "As", "Al", "As", "Al", "As", "Al", "As", "Al", "As", "Al", "As", "Al", "As", "Al", "As", "Al", "As", "Al", "As", "Al", "As", "Al", "As", "Al", "As", "Al", "As", "Al", "As", "Al", "As", "Al", "As", "Al", "As", "Al", "As", "Al", "As", "Al", "As", "Al", "As", "Al", "As", "Al", "As", "Al", "As", "Al", "As", "Al", "As", "Al", "As", "Al", "As", "Al", "As", "Al", "As", "Al", "As", "Al", "As", "Al", "As", "Al", "As", "Al", "As", "Al", "As", "Al", "As", "Al", "As", "Al", "As", "Al", "As", "Al", "As", "Al", "As", "Al", "As", "Al", "As", "Al", "As"], "cell": [[11.3525, -8.5144, -8.5144], [11.3525, -8.5144, 8.5144], [-11.3525, -8.5144, 8.5144]], "positions": [[11.64, -14.11, -5.63], [16.39, -15.78, -2.86], [13.95, -13.98, 0.08], [15.62, -12.62, 1.29], [14.19, -17.01, 2.85], [15.63, -15.56, 4.22], [16.99, -14.1, 2.75], [18.43, -12.77, 4.25], [14.19, -19.86, 5.71], [15.6, -18.42, 7.13], [8.45, -8.45, -5.7], [9.9, -7.11, -4.25], [8.5, -11.28, -2.78], [9.97, -9.93, -1.43], [11.41, -8.6, -2.96], [12.87, -7.21, -1.49], [8.52, -14.18, 0.05], [9.95, -12.76, 1.43], [11.4, -11.42, -0.07], [12.82, -9.96, 1.35], [8.49, -17.03, 2.88], [9.91, -15.61, 4.3], [11.3, -14.18, 2.9], [12.78, -12.76, 4.25], [14.21, -11.34, 2.81], [15.61, -9.93, 4.27], [8.57, -19.8, 5.67], [10.0, -18.4, 7.11], [11.4, -16.99, 5.69], [12.81, -15.58, 7.12], [14.21, -14.17, 5.67], [15.63, -12.78, 7.12], [8.47, -22.65, 8.49], [9.93, -21.29, 9.93], [5.66, -8.5, -2.84], [7.06, -7.1, -1.39], [2.83, -14.22, -0.01], [4.28, -12.86, 1.4], [5.68, -11.36, 0.01], [7.11, -9.95, 1.42], [8.52, -8.54, -0.02], [10.04, -7.13, 1.3], [2.76, -17.11, 2.9], [4.28, -15.75, 4.33], [5.66, -14.28, 2.88], [7.07, -12.79, 4.24], [8.52, -11.37, 2.84], [9.94, -9.92, 4.23], [11.39, -8.53, 2.78], [12.76, -7.12, 4.26], [5.59, -17.21, 5.91], [7.08, -15.63, 7.14], [8.45, -14.21, 5.66], [9.84, -12.73, 7.02], [11.35, -11.33, 5.65], [12.75, -9.94, 7.12], [5.53, -19.52, 8.29], [7.08, -18.42, 9.92], [8.51, -17.04, 8.5], [10.03, -15.55, 9.98], [0.0, -11.37, 0.0], [1.45, -9.97, 1.42], [2.86, -8.47, 0.08], [4.26, -7.06, 1.55], [5.68, -5.67, 0.08], [7.14, -4.2, 1.38], [-0.03, -14.23, 2.83], [1.41, -12.85, 4.25], [2.84, -11.48, 2.81], [4.22, -10.05, 4.18], [5.74, -8.51, 2.86], [7.35, -6.98, 4.01], [2.88, -14.24, 5.65], [4.26, -12.79, 7.1], [5.66, -11.37, 5.66], [7.04, -9.86, 7.04], [8.51, -8.44, 5.61], [9.91, -7.05, 7.08], [2.98, -17.11, 8.45], [4.27, -15.63, 9.94], [5.67, -14.18, 8.54], [7.1, -12.74, 9.92], [8.45, -11.29, 8.46], [9.83, -9.85, 9.88], [5.68, -17.02, 11.37], [7.1, -15.6, 12.78], [-0.01, -5.55, -0.14], [1.32, -4.13, 1.35], [2.92, -2.78, -0.01], [4.28, -1.38, 1.42], [-2.87, -11.37, 2.81], [-1.45, -9.97, 4.26], [0.04, -8.64, 2.88], [1.39, -7.13, 4.4], [3.67, -6.11, 3.78], [4.19, -3.84, 4.41], [-2.88, -14.22, 5.67], [-1.43, -12.85, 7.08], [-0.05, -11.46, 5.65], [1.29, -10.07, 7.11], [2.85, -8.75, 5.78], [3.66, -7.41, 7.64], [6.02, -5.16, 5.29], [7.13, -4.06, 7.14], [0.11, -14.26, 8.43], [1.42, -12.81, 9.93], [2.83, -11.39, 8.53], [4.24, -10.01, 10.01], [5.59, -8.56, 8.58], [7.03, -7.05, 9.89], [2.82, -14.22, 11.36], [4.24, -12.8, 12.81], [5.66, -11.4, 11.41], [7.09, -9.93, 12.76], [2.83, -17.05, 14.2], [4.26, -15.63, 15.6], [-0.03, 0.05, -0.01], [1.43, 1.41, 1.42], [-2.89, -5.64, 2.85], [-1.35, -4.25, 4.23], [0.0, -2.57, 2.8], [1.53, -1.57, 4.34], [-5.67, -11.35, 5.68], [-4.24, -9.93, 7.08], [-2.82, -8.51, 5.68], [-1.44, -7.11, 7.14], [0.05, -5.6, 5.94], [1.56, -4.05, 6.95], [-2.8, -11.35, 8.48], [-1.43, -9.93, 9.96], [0.0, -8.52, 8.55], [1.36, -7.07, 10.02], [-2.64, -14.11, 11.15], [-1.37, -12.73, 12.75], [0.04, -11.33, 11.34], [1.44, -9.92, 12.79], [0.0, -14.18, 14.17], [1.42, -12.78, 15.61], [-5.68, -5.68, 5.7], [-4.24, -4.27, 7.09], [-5.67, -8.51, 8.51], [-4.25, -7.11, 9.94], [-5.69, -11.36, 11.35], [-4.29, -9.93, 12.82]]}}, "run_times": ["r²SCAN relaxation of the crystal's own cell in VASP (2 atoms): 82 s on 16 vCPUs (AMD EPYC).", "r²SCAN relaxation in VASP (144 atoms): 233 s on 32 vCPUs (Intel Xeon).", "a leg of a r²SCAN trajectory in VASP, 18 runs (144 atoms): 456 to 3,653 s each on 32 vCPUs (AMD EPYC, Intel Xeon).", "r²SCAN relaxation after a trajectory, in VASP (144 atoms): 522 s on 32 vCPUs (AMD EPYC).", "single points in VASP (r²SCAN, PBEsol, RPBE), 3 runs (144 atoms): 119 to 218 s each on 32 vCPUs (AMD EPYC).", "single point in VASP (r²SCAN), 4 runs (144 atoms): 209 to 1,351 s each on 32 vCPUs (AMD EPYC, Intel Xeon).", "single points in VASP (r²SCAN, HSE06), 3 runs (144 atoms): 1,118 to 1,800 s each on 32 vCPUs (AMD EPYC, Intel Xeon).", "r²SCAN single point in VASP, with Bader's charges by critic2 (144 atoms): 220 s on 32 vCPUs (AMD EPYC)."]}